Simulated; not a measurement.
{"formula": "SbXeF7", "space_group": "P2_1/c", "property": "orbital make-up of the electronic states", "method": {"name": "r²SCAN+rVV10, with Löwdin's projections of the states", "program": "our DFT code", "known_error": "In our tests on 61 crystals, our DFT code and VASP agreed within 0.05 eV on a centre and 1 point on a share nine times in ten, but another choice of orbitals often changes a share by 10 to 60% of itself, and typically moves a centre by 0.1 eV, or by 0.3 for an early metal's d and 0.7 for a metal's p."}, "notes": ["Our DFT code projects the states on free atoms' orbitals, made orthogonal by Löwdin's method, and our own script averages over energy, so counts and shares are approximate.", "A shell's centre is the mean energy of the middle 80% of its filled states, over all its element's atoms, and its marks are the means around their 10% and 90% points. Its count includes its share of the bonds, so a formally empty shell has one too.", "What a shell has below the lowest energy that is counted, as in the 2s bands of N, O and F, is left out, so its count can be short.", "Energies are from the valence-band top, and states are counted down to −12 eV, or −17 for Sb 5s. A shell may have gaps between its marks, so its centre is a mean and needn't be a level. Weight in a distant band can pull a mark far out, and the centre too.", "The shares of the highest filled and the lowest empty state are means over any states that are degenerate with them. Those within 0.3 eV can differ, since a flatter band nearby can outweigh that state.", "The rest of the states lies in shells that aren't named, such as most elements' outer s, or in no orbital, as between the atoms.", "These states are calculated without spin–orbit coupling, which would split Sb 5p and Xe 5p.", "The remaining notes are on the crystal's structure and ground state.", "In a crystal of molecules, the gap in r²SCAN+rVV10 was typically 35 to 45% narrower than by G₀W₀ in our tests.", "With spin–orbit coupling a gap in r²SCAN+rVV10 is usually too narrow, so it needn't be nearer the real one than the gap without."], "caution": "The crystal's structure or ground state is in some doubt; see the notes after the results.", "structure": {"cell": {"a": 5.123, "b": 11.201, "c": 10.611, "beta": 96.4}, "sites": [["Sb", "4e", 0.0913, 0.0078, 0.2627], ["Xe", "4e", 0.465, 0.7313, 0.9759], ["F", "4e", 0.0188, 0.6324, 0.1365], ["F", "4e", 0.0864, 0.5684, 0.3873], ["F", "4e", 0.189, 0.0875, 0.6962], ["F", "4e", 0.2299, 0.6258, 0.6864], ["F", "4e", 0.2877, 0.5515, 0.9253], ["F", "4e", 0.3748, 0.1191, 0.9762], ["F", "4e", 0.3961, 0.0971, 0.2433]], "relaxed_in": "r²SCAN+rVV10", "starting_structure": "a measured one from the Crystallography Open Database"}, "values": {"filled_shells": {"Sb 5s": {"electrons_per_atom": 0.6, "centre_eV": -7.39, "lower_mark_eV": -7.4, "upper_mark_eV": -6.5}, "Sb 5p": {"electrons_per_atom": 0.8, "centre_eV": -4.04, "lower_mark_eV": -4.8, "upper_mark_eV": -2.4}, "Xe 5p": {"electrons_per_atom": 4.6, "centre_eV": -1.65, "lower_mark_eV": -5.1, "upper_mark_eV": -0.1}, "F 2p": {"electrons_per_atom": 5.5, "centre_eV": -2.17, "lower_mark_eV": -4.6, "upper_mark_eV": -0.9}}, "shares_within_0.3_eV_of_the_valence_band_top_percent": {"Xe 5p": 59, "F 2p": 40, "the rest": 1}, "shares_within_0.3_eV_of_the_conduction_band_bottom_percent": {"Xe 5p": 58, "F 2p": 32, "Sb 5s": 2, "Sb 5p": 1, "the rest": 7}, "shares_of_the_highest_filled_state_percent": {"Xe 5p": 59, "F 2p": 40, "the rest": 1}, "shares_of_the_lowest_empty_state_percent": {"Xe 5p": 57, "F 2p": 32, "Sb 5s": 5, "the rest": 7}}, "ground_state": {"method": "r²SCAN+rVV10", "program": "our DFT code", "energy_above_hull_meV_per_atom": 0, "magnetic_order": "none"}, "notes_on_the_results": {"notes": ["The remaining notes are on the crystal's structure and ground state.", "The ground state's band edges weren't searched for again with spin–orbit coupling, so its gap with that may be too wide."]}, "run_times": {"this_property": ["Our DFT code, r²SCAN+rVV10 single point with density of states (36 atoms, 45 k-points, 330-point k-mesh for the density of states): 2.5 min on 16 vCPUs (Intel Xeon)."]}}